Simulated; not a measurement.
{"formula": "CsTl2MgCl5", "space_group": "Immm", "property": "orbital make-up of the electronic states", "method": {"name": "r²SCAN+rVV10, with Löwdin's projections of the states", "program": "our DFT code", "known_error": "In our tests on 61 crystals, our DFT code and VASP agreed within 0.05 eV on a centre and 1 point on a share nine times in ten, but another choice of orbitals often changes a share by 10 to 60% of itself, and typically moves a centre by 0.1 eV, or by 0.3 for an early metal's d and 0.7 for a metal's p."}, "notes": ["Our DFT code projects the states on free atoms' orbitals, made orthogonal by Löwdin's method, and our own script averages over energy, so counts and shares are approximate.", "A shell's centre is the mean energy of the middle 80% of its filled states, over all its element's atoms, and its marks are the means around their 10% and 90% points. Its count includes its share of the bonds, so a formally empty shell has one too.", "Energies are from the valence-band top, and states are counted down to −17 eV. A shell may have gaps between its marks, so its centre is a mean and needn't be a level. Weight in a distant band can pull a mark far out, and the centre too.", "The shares of the highest filled and the lowest empty state are means over any states that are degenerate with them. Those within 0.3 eV can differ, since a flatter band nearby can outweigh that state.", "The rest of the states lies in shells that aren't named, such as most elements' outer s, or in no orbital, as between the atoms. Most metals' empty p shells aren't projected on, so their neighbours' counts and shares take in part of that weight.", "The empty d shell of Cs isn't projected on, so the other atoms' shares take in part of that weight.", "These states are calculated without spin–orbit coupling, which would split Cs 5p and Tl 6p.", "The remaining notes are on the crystal's structure and ground state.", "Without spin–orbit coupling, the gap in r²SCAN+rVV10 of a halide of Tl or Pb is typically about 10% too narrow.", "With spin–orbit coupling a gap in r²SCAN+rVV10 is usually too narrow, so it needn't be nearer the real one than the gap without."], "values": {"filled_shells": {"Cs 5p": {"electrons_per_atom": 6.0, "centre_eV": -6.71, "lower_mark_eV": -6.8, "upper_mark_eV": -6.5}, "Tl 6s": {"electrons_per_atom": 2.0, "centre_eV": -3.13, "lower_mark_eV": -4.6, "upper_mark_eV": -0.5}, "Tl 6p": {"electrons_per_atom": 0.7, "centre_eV": null, "lower_mark_eV": null, "upper_mark_eV": -1.5}, "Cl 3p": {"electrons_per_atom": 5.6, "centre_eV": -1.86, "lower_mark_eV": -3.7, "upper_mark_eV": -0.9}}, "shares_within_0.3_eV_of_the_valence_band_top_percent": {"Cl 3p": 69, "Tl 6s": 29, "Tl 6p": 1, "the rest": 1}, "shares_within_0.3_eV_of_the_conduction_band_bottom_percent": {"Tl 6p": 72, "Cl 3p": 9, "Tl 6s": 1, "the rest": 17}, "shares_of_the_highest_filled_state_percent": {"Cl 3p": 72, "Tl 6s": 27, "Tl 6p": 1, "the rest": 1}, "shares_of_the_lowest_empty_state_percent": {"Tl 6p": 64, "the rest": 36}}, "structure": {"cell": {"a": 4.895, "b": 7.404, "c": 14.92}, "sites": [["Cs", "2a", 0, 0, 0], ["Tl", "4j", 0.5, 0, 0.291], ["Mg", "2c", 0.5, 0.5, 0], ["Cl", "2d", 0.5, 0, 0.5], ["Cl", "8l", 0, 0.2363, 0.3787]], "relaxed_in": "r²SCAN+rVV10", "starting_structure": "a calculated one from the Alexandria database"}, "ground_state": {"method": "r²SCAN+rVV10", "program": "our DFT code", "energy_above_hull_meV_per_atom": 32, "magnetic_order": "none"}, "notes_on_the_results": {"notes": ["Part of Tl 6p lies far down, among the s bands, which pull its lower mark down to −14.2 eV, and can pull its centre too, which comes out at −4.77 eV, so neither is given as a value.", "The highest energy at which Cs 5p holds most of the states is −6.57 eV, and the next band begins 1.75 eV above that."]}, "run_times": {"this_property": ["Our DFT code, r²SCAN+rVV10 single point with density of states (9 atoms, 6×6×6 k-mesh, 12×12×12 k-mesh for the density of states): 32 s on 16 vCPUs (Intel Xeon)."]}}